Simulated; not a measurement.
{"formula": "ZrFeSi", "space_group": "Pnma", "property": "orbital make-up of the electronic states", "method": {"name": "r²SCAN, with Löwdin's projections of the states", "program": "our DFT code", "known_error": "In our tests on 61 crystals, our DFT code and VASP agreed within 0.05 eV on a centre and 1 point on a share nine times in ten, but another choice of orbitals often changes a share by 10 to 60% of itself, and typically moves a centre by 0.1 eV, or by 0.3 for an early metal's d and 0.7 for a metal's p."}, "notes": ["Our DFT code projects the states on free atoms' orbitals, made orthogonal by Löwdin's method, and our own script averages over energy, so counts and shares are approximate.", "A shell's centre is the mean energy of the middle 80% of its filled states, over all its element's atoms, and its marks are the means around their 10% and 90% points. Its count includes its share of the bonds, so a formally empty shell has one too.", "Energies are from the Fermi level, and states are counted down to −12 eV, or −17 for Zr 4d and Si 3p. A shell may have gaps between its marks, so its centre is a mean and needn't be a level. Weight in a distant band can pull a mark far out, and the centre too.", "Densities of states are of both spins, and are converged to about 5%, except beside narrow peaks and in dips. Those at the Fermi level are averaged over about 0.1 eV, so beside a steep edge they take in its tail.", "The rest of the states lies in shells that aren't named, such as most elements' outer s, or in no orbital, as between the atoms. Most metals' empty p shells aren't projected on, so their neighbours' counts and shares take in part of that weight.", "The remaining notes are on the crystal's structure and ground state.", "r²SCAN can give a metal moments that are too large, or that the real one lacks, and can choose the wrong order."], "values": {"filled_shells": {"Zr 4d": {"electrons_per_atom": 3.2, "centre_eV": -2.42, "lower_mark_eV": -6.3, "upper_mark_eV": -0.7}, "Fe 3d": {"electrons_per_atom": 6.8, "centre_eV": -2.61, "lower_mark_eV": -4.4, "upper_mark_eV": -0.9}, "Si 3p": {"electrons_per_atom": 3.2, "centre_eV": -3.38, "lower_mark_eV": -5.4, "upper_mark_eV": -1.3}}, "states_at_the_fermi_level_per_eV_per_atom": 0.25, "mean_states_per_eV_per_atom_in_ranges_from_the_fermi_level": {"−1.5 to 0 eV": 0.73, "−0.3 to 0 eV": 0.27, "0 to 0.3 eV": 0.46, "0 to 1.5 eV": 0.7}, "shares_at_the_fermi_level_percent": {"Fe 3d": 49, "Zr 4d": 38, "Si 3p": 8, "the rest": 5}, "states_at_the_fermi_level_per_eV_per_atom_of_its_element": {"Zr 4d": 0.28, "Fe 3d": 0.37, "Si 3p": 0.058}}, "structure": {"cell": {"a": 6.601, "b": 3.657, "c": 7.658}, "sites": [["Zr", "4c", -0.0326, 0.25, 0.1772], ["Fe", "4c", 0.3699, 0.25, 0.9405], ["Si", "4c", 0.2348, 0.25, 0.6248]], "relaxed_in": "r²SCAN", "starting_structure": "a calculated one from the Materials Project"}, "ground_state": {"method": "r²SCAN", "program": "our DFT code", "energy_above_hull_meV_per_atom": 0, "magnetic_order": "ferromagnetic"}, "notes_on_the_results": {"notes": ["Within 1.5 eV of the Fermi level the density of states, per eV and atom and averaged over about 0.1 eV, is highest (1.18) at −1.35 eV. Within 1.5 eV of the Fermi level it is lowest (0.21) at −0.05 eV."]}, "run_times": {"this_property": ["Our DFT code, r²SCAN single point with density of states (12 atoms, 300 k-points, 1,620-point k-mesh for the density of states, spin-polarised): 39 s on 16 vCPUs (AMD EPYC)."]}}